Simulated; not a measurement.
{"reaction": "[Cu(H₂O)₄]⁺ + CO₃²⁻ ⇌ [Cu(CO₃)(H₂O)]⁻ + 3 H₂O", "what": "Binding of CO₃²⁻, to give Cu(I) with 1 × carbonate, at a net charge of −1", "ligand": {"name": "carbonate", "as_a_neutral_molecule": "H₂CO₃", "SMILES_without_its_movable_protons,_and_with_its_donors_numbered": "[O-:1]C([O-:2])=[O:3]"}, "about": "An equilibrium in water at 25 °C and infinite dilution, of the sort that decides what wet etches, cleans and polishes dissolve and keep in solution. A complex here has one central atom, and is given in its lowest form found, with whatever number of bound waters that has. Ions and ligands are crossed to fill series, so many of these species would really precipitate, polymerise or react further, or form too slowly to be seen, and none of that is considered.", "series": ["Binding of CO₃²⁻, to give M(I) with 1 × carbonate, at a net charge of −1", "Binding of L, with a charge of −2, to give Cu(I) with 1 × L, at a net charge of −1", "Binding of CO₃²⁻, to give Cu(I) with n × carbonate, at a net charge of +1 − 2n"], "method": {"solvent": "There are two models of the water, both inside a continuum. The fuller one gives each solute 12 explicit outer waters, beyond any that are bound to its centre. The other has no outer waters. The continuum has no hydrogen bonds, and hydrates small or highly charged ions too weakly, so without outer waters a reaction that neutralises charge is often too favourable by many powers of ten.", "structures": "The learned potential OrbMol-v2, with a cheap continuum and corrections from DFT, searched the number of bound waters, the donors, the protons' places, the shape and the conformation. The lowest forms were then relaxed in B3LYP-D4 by PySCF, in C-PCM water with SMD's radii, with def2-SVP on H to F, def2-TZVP on heavier atoms (less the main groups' f functions), and diffuse functions on N, chalcogens and halogens. They were ranked by their free energy in ωB97M-V, the main method, less 8 kJ/mol for each bound water, which is our estimate of its gain from outer waters. The lowest was given outer waters, as were any close second and any likely form with one or two more bound waters, which may last only among outer ones. The lowest of those was then taken, by that method and the potential's vibrations, or by DFT's own where those were in doubt. It's used in every method. The model with no outer waters uses the form from which that cluster was begun, which needn't be its own lowest. Except under its clusters, a species is described below as it is with no outer waters.", "outer_waters": "The learned potential searched about 250 arrangements of the outer waters on that form, and B3LYP-D4 relaxed the whole of the likeliest cluster in which the solute keeps its protons and ligands. Its vibrations are from one-sided differences of DFT's forces, less the potential's estimate of their anharmonic error. A solute X has the chemical potential of X(H₂O)₁₂, less that of (H₂O)₁₂ at a twelfth of the liquid's concentration. One minimum so stands for the liquid's many arrangements. Bound waters may come off as it relaxes, which leaves more than 12 outer ones, and those further ones are subtracted at water's own chemical potential. The solute's conformation isn't searched again among the waters, so it may keep an inner hydrogen bond that they would really open. A free ligand, or an ion with only water's ligands, usually has the mean of two or three independent searches. Any CCSD(T) value with outer waters is ωB97M-V's, plus what CCSD(T) changes in the reaction without them, in which each proton is for this counted as H₃O⁺ less H₂O. There is none if a species has another form among the waters.", "free_energies": "All methods share the terms for nuclear motion: a rigid rotor with B3LYP-D4's unscaled harmonic vibrations, from differences of its forces, with Grimme's free-rotor entropy for modes under about 100 cm⁻¹. Small imaginary wavenumbers, which waters' nearly free turns often give, count as real. The terms include the spin's multiplicity and the symmetry number, which for a complex and its clusters is that of its donors on the nearest ideal polyhedron, halved if it's chiral and its ligand isn't. A linear complex has the whole molecule's, if that is larger. Other forms, conformers and orbital degeneracy aren't counted. Solutes are at 1 mol/L, and water is the pure liquid.", "energies": "Final energies are single points by PySCF, in the def2-TZVPD basis with density fitting, in SMD's continuum of water at 25 °C, with SMD18's radii for Br and I and at least 2 Å for each metal. Elements past Kr have def2's scalar-relativistic core potentials, and there is no other relativity, no spin–orbit coupling and no counterpoise correction. The second continuum is C-PCM, with 1.2 times the van der Waals radii (1.32 Å for H, and at least 2.4 Å for metals) and no surface tensions. The values in a vacuum are on the same structures. There most ions with two or more negative charges don't bind their last electrons, which only the basis holds in. CCSD(T) is a composite estimate of its basis limit in a vacuum, with ωB97M-V's solvation energy added: Hartree–Fock in quadruple zeta, MP2's correlation extrapolated from triple and quadruple zeta (both by PySCF), and Psi4's DLPNO-CCSD(T) less its local MP2 in triple zeta, with its normal cut-offs, but for a tight one on pairs and looser ones on triples. The bases are jun-cc-pV(n+d)Z for H, B to F and Al to Cl, cc-pwCVnZ for the d block, and aug-cc-pwCVnZ less its highest diffuse shell for the heavier p block, with core potentials from Cu on. The d block's outer cores and the heavier p block's d shells are correlated, and other cores are frozen. On 14 small reactions of ours, the local approximation was 0.014 eV (0.6% of their mean size) from canonical CCSD(T) on average, and at most 0.04 eV (3%), and bound every complex a little too weakly.", "water": "With outer waters, a water molecule's chemical potential is the step from (H₂O)₁₂ to (H₂O)₁₃, by the means of about 16 searches of each. Without them, it's that of one molecule in the continuum, at 55.34 mol/L.", "properties": "Charges, spins and Wiberg's bond orders are of ωB97M-V's orbitals in SMD, in intrinsic atomic orbitals that are built on the free atoms' Hartree–Fock orbitals. The frontier levels are that calculation's too, where the lowest empty one is often a diffuse state, and the dipole is about the centre of mass.", "tests": "Of 464 species that were searched again with twice the starts, 13 came out over 14 kJ/mol lower with outer waters, which is 2.5 powers of ten in a constant, and 13 as much higher. The largest fall was 25 kJ/mol. Of 925 searches of outer waters on ions that had several, 1 ended over 25 kJ/mol above their middle one, or the lower of two. Such a stray is left out, but wouldn't be noticed in a complex with a ligand, which nearly always has only one. In 189 reactions with no outer waters, ωB97M-V/def2-QZVPPD was 2.9 kJ/mol from the main method on average (4.2% of their free energies' mean size). In 189 reactions with no outer waters, ωB97M-V by Psi4 was 0.9 kJ/mol from the main method on average (1.3% of their free energies' mean size).", "runs": "The runs below include those on rival forms, whose warnings needn't apply to the forms that are used."}, "results": [{"model": "with 12 outer waters", "equation": "[Cu(H₂O)₄]⁺ + CO₃²⁻ ⇌ [Cu(CO₃)(H₂O)]⁻ + 3 H₂O", "known_error": "Against 553 binding constants that were measured, or follow from measured constants, ωB97M-V's values with 12 outer waters were 2.5 powers of ten off on average (50% of their mean size), with a mean error of +1.8. The other methods' average misses were: PBE0-D3(BJ) 3.3, r²SCAN-D4 2.9, CCSD(T) 2.5 (on 131). Between like-charged cases that differ only in the ion or the ligand, the 2741 changes were off by 67% of their measured mean size, and 92% of the 1754 of a power of ten or more had the right sign. Within one oxidation state, the 2708 changes were off by 67% of their measured mean size, and 92% of the 1736 of a power of ten or more had the right sign. The check of ωB97M-V, whose marks were 2 powers of ten, 50% and 85%, was missed. For the 172 with a ligand that we class, like this one, as binding by two donors, the mean error was +2.3, with a standard deviation of 1.8. For the 7 with this case's charges, the mean error was +0.3, with a standard deviation of 2.8. For the 5 with this ion, the mean error was −1.1, with a standard deviation of 1.3. For the 5 with this ligand, the mean error was +3.2, with a standard deviation of 1.6.", "scatter": "Independent searches of one solute's outer waters scatter by about 6 kJ/mol, which here is a standard deviation of about 1.4 in the value.", "log₁₀ K of binding": {"ωB97M-V": 5.2, "PBE0-D3(BJ)": 6.5, "r²SCAN-D4": 7.1}, "agreement": "The 3 methods agree in sign, and span 1.9, or 37% of ωB97M-V's value. They share the structures and the model of the water, whose errors aren't in that spread."}, {"model": "with no outer waters", "equation": "[Cu(H₂O)₄]⁺ + CO₃²⁻ ⇌ [Cu(CO₃)(H₂O)₂]⁻ + 2 H₂O", "known_error": "Against 553 binding constants that were measured, or follow from measured constants, ωB97M-V's values with no outer waters were 9.3 powers of ten off on average (185% of their mean size), with a mean error of +9.3. The other methods' average misses were: PBE0-D3(BJ) 10.0, r²SCAN-D4 10.1, LC-ωPBE-D3(BJ) 10.4, CCSD(T) 9.1 (on 188). Between like-charged cases that differ only in the ion or the ligand, the 2741 changes were off by 121% of their measured mean size, and 93% of the 1754 of a power of ten or more had the right sign. Within one oxidation state, the 2708 changes were off by 120% of their measured mean size, and 93% of the 1736 of a power of ten or more had the right sign. The check of ωB97M-V, whose marks were 2 powers of ten, 50% and 85%, was missed. For the 172 with a ligand that we class, like this one, as binding by two donors, the mean error was +9.8, with a standard deviation of 4.6. For the 7 with this case's charges, the mean error was +9.1, with a standard deviation of 3.3. For the 5 with this ion, the mean error was +1.9, with a standard deviation of 2.8. For the 5 with this ligand, the mean error was +12.5, with a standard deviation of 2.1.", "log₁₀ K of binding": {"ωB97M-V": 12.4, "PBE0-D3(BJ)": 13.5, "r²SCAN-D4": 15.4, "LC-ωPBE-D3(BJ)": 13.2, "CCSD(T)": 15.9}, "agreement": "The 5 methods agree in sign, and span 3.5, or 28% of ωB97M-V's value. They share the structures and the model of the water, whose errors aren't in that spread.", "in_another_continuum": {"ωB97M-V in C-PCM": 18.2}}], "free_energy's_parts_kJ_per_mol": {"ωB97M-V energy in a vacuum": -945.5, "ωB97M-V SMD solvation": 878.8, "B3LYP-D4 nuclear motion, with spin and symmetry": -4.1, "total with no outer waters": -70.8, "ωB97M-V change to the model with outer waters": 41.3, "total with 12 outer waters": -29.5}, "species": [{"species": "[Cu(H₂O)₄]⁺", "spin": "singlet", "coordination_number": 4, "shape": "tetrahedral", "bonds_to_the_centre": [{"donor": "H₂O", "B3LYP-D4_lengths_Å": [2.13, 2.135, 2.158, 2.171], "ωB97M-V_bond_orders": [0.12, 0.11, 0.1, 0.1]}], "ωB97M-V_charges_e": {"Cu": 0.76, "H₂O, on average": 0.06}, "most_positive_proton": {"on": "O", "ωB97M-V_charge_e": 0.43, "B3LYP-D4_bond_length_Å": 0.97}, "ωB97M-V_levels_eV": {"highest filled": -8.526, "lowest empty": 0.333}, "ωB97M-V_dipole_D": 4.19, "ωB97M-V_SMD_solvation_energy_kJ_per_mol": -285.2, "CCSD_T1_diagnostic": 0.0129, "B3LYP-D4_zero_point_energy_kJ_per_mol": 247.7, "B3LYP-D4_symmetric_stretch_of_the_bonds_to_the_centre_cm⁻¹": 277, "symmetry_number": 12, "searched": {"relaxations by the learned potential": 264, "constitutions ranked by DFT": 9, "forms that DFT began to relax": 6}, "other_forms": [{"form": "[Cu(H₂O)₃]⁺", "spin": "singlet", "shape": "T-shaped", "donors": {"H₂O": 3}, "free_energy_above_it_with_no_outer_waters_kJ_per_mol": {"ωB97M-V": -3.2, "PBE0-D3(BJ)": -3.8, "r²SCAN-D4": -4.4, "LC-ωPBE-D3(BJ)": -6.5}}, {"form": "[Cu(H₂O)₂]⁺", "spin": "singlet", "shape": "linear", "donors": {"H₂O": 2}, "free_energy_above_it_with_no_outer_waters_kJ_per_mol": {"ωB97M-V": -0.9, "PBE0-D3(BJ)": -2.3, "r²SCAN-D4": 0.8, "LC-ωPBE-D3(BJ)": -6.2}}], "forms_compared_with_outer_waters": {"about": "Each is from its own search, and as DFT left it. Their free energies are by ωB97M-V and the learned potential's vibrations, and are unsure by about 10 kJ/mol. ", "forms": [{"form": "[Cu(H₂O)₄]⁺", "spin": "singlet", "shape": "tetrahedral", "donors": {"H₂O": 4}, "free_energy_kJ_per_mol": 0}, {"form": "[Cu(H₂O)₃]⁺", "spin": "singlet", "shape": "trigonal planar", "donors": {"H₂O": 3}, "free_energy_kJ_per_mol": 6}]}, "its_clusters_with_outer_waters": [{"hydrogen_bonds_given_to_the_outer_waters": 8, "hydrogen_bonds_taken_from_them": 4, "ωB97M-V_charge_on_them_e": 0.31, "B3LYP-D4_bonds_to_the_centre_Å": {"H₂O": [2.062, 2.175, 2.176, 2.201]}, "ωB97M-V_chemical_potential_less_that_with_no_outer_waters_kJ_per_mol": -1.8}, {"hydrogen_bonds_given_to_the_outer_waters": 8, "hydrogen_bonds_taken_from_them": 4, "ωB97M-V_charge_on_them_e": 0.32, "B3LYP-D4_bonds_to_the_centre_Å": {"H₂O": [2.064, 2.183, 2.183, 2.208]}, "ωB97M-V_chemical_potential_less_that_with_no_outer_waters_kJ_per_mol": -3.8}]}, {"species": "CO₃²⁻", "spin": "singlet", "ωB97M-V_most_negative_donor's_charge_e": -0.93, "ωB97M-V_levels_eV": {"highest filled": -8.103, "lowest empty": 1.216}, "ωB97M-V_dipole_D": 0.0, "ωB97M-V_SMD_solvation_energy_kJ_per_mol": -1076.3, "CCSD_T1_diagnostic": 0.0202, "B3LYP-D4_zero_point_energy_kJ_per_mol": 35.7, "symmetry_number": 6, "searched": {"relaxations by the learned potential": 132, "constitutions ranked by DFT": 1, "forms that DFT began to relax": 3}, "its_clusters_with_outer_waters": [{"hydrogen_bonds_given_to_the_outer_waters": 0, "hydrogen_bonds_taken_from_them": 8, "ωB97M-V_charge_on_them_e": -0.66, "ωB97M-V_chemical_potential_less_that_with_no_outer_waters_kJ_per_mol": -55.6}, {"hydrogen_bonds_given_to_the_outer_waters": 0, "hydrogen_bonds_taken_from_them": 8, "ωB97M-V_charge_on_them_e": -0.66, "ωB97M-V_chemical_potential_less_that_with_no_outer_waters_kJ_per_mol": -47.8}, {"hydrogen_bonds_given_to_the_outer_waters": 0, "hydrogen_bonds_taken_from_them": 7, "ωB97M-V_charge_on_them_e": -0.65, "ωB97M-V_chemical_potential_less_that_with_no_outer_waters_kJ_per_mol": -48.0}]}, {"species": "[Cu(CO₃)(H₂O)₂]⁻", "spin": "singlet", "coordination_number": 3, "shape": "T-shaped", "opposite_each_other": ["H₂O and O of CO₃"], "bonds_to_the_centre": [{"donor": "O of CO₃", "B3LYP-D4_lengths_Å": [1.885], "ωB97M-V_bond_orders": [0.26]}, {"donor": "H₂O", "B3LYP-D4_lengths_Å": [1.958, 2.477], "ωB97M-V_bond_orders": [0.17, 0.04]}], "ωB97M-V_charges_e": {"Cu": 0.72, "CO₃": -1.71, "H₂O, on average": 0.0}, "most_positive_proton": {"on": "O", "ωB97M-V_charge_e": 0.442, "B3LYP-D4_bond_length_Å": 0.972}, "ωB97M-V_levels_eV": {"highest filled": -8.321, "lowest empty": 0.65}, "ωB97M-V_dipole_D": 21.16, "ωB97M-V_SMD_solvation_energy_kJ_per_mol": -421.1, "CCSD_T1_diagnostic": 0.0199, "B3LYP-D4_zero_point_energy_kJ_per_mol": 167.6, "symmetry_number": 1, "searched": {"relaxations by the learned potential": 176, "constitutions ranked by DFT": 16, "forms that DFT began to relax": 9}, "other_forms": [{"form": "[Cu(HCO₃)(OH)]⁻", "spin": "singlet", "shape": "linear", "donors": {"O of HCO₃": 1, "OH": 1}, "the_ligands'_movable_protons_are_on": {"O": 1}, "free_energy_above_it_with_no_outer_waters_kJ_per_mol": {"ωB97M-V": -17.6, "PBE0-D3(BJ)": -17.5, "r²SCAN-D4": -18.8, "LC-ωPBE-D3(BJ)": -20.0}}], "B3LYP-D4_harmonic_wavenumbers_cm⁻¹": "33 59 67 74 109 141 147 253 286 308 414 436 499 614 684 737 829 985 1077 1325 1471 1584 1600 2912 3746 3814 3815", "B3LYP-D4_atoms_Å": "Cu 0.000 0.000 0.000; O 2.810 2.282 1.746; C 2.191 1.645 0.838; O 1.077 1.017 1.166; O 2.619 1.598 -0.376; O 1.193 0.328 -2.146; O -1.322 -1.191 -0.819; H -1.434 -1.060 -1.775; H 1.767 0.854 -1.500; H -2.217 -1.167 -0.443; H 0.684 0.992 -2.634", "forms_compared_with_outer_waters": {"about": "Each is from its own search, and as DFT left it. Their free energies are by ωB97M-V and the learned potential's vibrations, and are unsure by about 10 kJ/mol. ", "forms": [{"form": "[Cu(CO₃)(H₂O)]⁻", "spin": "singlet", "shape": "linear", "donors": {"O of CO₃": 1, "H₂O": 1}, "free_energy_kJ_per_mol": 0}, {"form": "[Cu(HCO₃)(OH)]⁻", "spin": "singlet", "shape": "linear", "donors": {"O of HCO₃": 1, "OH": 1}, "the_ligands'_movable_protons_are_on": {"O": 1}, "free_energy_kJ_per_mol": 41}]}, "its_clusters_with_outer_waters": [{"its_form_in_this_cluster": {"form": "[Cu(CO₃)(H₂O)]⁻", "spin": "singlet", "shape": "linear", "donors": {"O of CO₃": 1, "H₂O": 1}}, "hydrogen_bonds_given_to_the_outer_waters": 2, "hydrogen_bonds_taken_from_them": 6, "ωB97M-V_charge_on_them_e": -0.25, "B3LYP-D4_bonds_to_the_centre_Å": {"O of CO₃": [1.868], "H₂O": [1.9]}, "ωB97M-V_chemical_potential_less_that_with_no_outer_waters_kJ_per_mol": -30.0}], "the_first_cluster's_B3LYP-D4_atoms_Å": "Cu 0.000 0.000 0.000; O 3.303 1.937 1.190; C 2.400 1.499 0.407; O 1.362 0.886 0.922; O 2.463 1.643 -0.867; O 1.608 -0.236 -2.658; O -1.462 -1.031 -0.642; H -1.933 -0.672 -1.448; H 1.906 0.394 -1.957; H -2.124 -1.129 0.098; H 0.817 0.205 -3.039; O 2.090 3.375 3.267; H 1.547 2.648 3.621; H 2.566 2.937 2.525; O -2.577 -0.125 -2.888; H -1.869 0.451 -3.273; H -3.334 0.464 -2.747; O 0.389 3.197 -1.883; H 1.084 2.634 -1.470; H 0.894 3.745 -2.529; O 4.028 2.887 -2.607; H 3.555 2.461 -1.837; H 4.897 3.160 -2.279; O 3.781 0.293 3.364; H 3.635 0.898 2.594; H 4.338 0.799 3.974; O -0.475 1.361 -3.701; H -0.250 2.052 -3.024; H -0.012 1.659 -4.514; O 0.944 0.613 3.550; H 1.069 0.762 2.575; H 1.849 0.358 3.821; O 3.346 0.931 -4.510; H 2.779 0.402 -3.899; H 3.728 1.618 -3.920; O -2.950 -1.285 1.564; H -3.496 -0.505 1.744; H -2.238 -1.266 2.254; O 2.015 4.407 -3.815; H 2.806 3.973 -3.423; H 1.751 3.804 -4.544; O 1.302 2.340 -5.618; H 1.314 2.352 -6.587; H 2.085 1.795 -5.337; O -0.919 -1.391 3.394; H -1.219 -1.590 4.294; H -0.242 -0.673 3.498"}], "run_times": ["a search by a learned potential (OrbMol-v2, with a cheap continuum), with single points by B3LYP-D4 in C-PCM water in PySCF, 3 runs (3 to 16 atoms): 18 to 95 s each on 8 vCPUs (AMD EPYC).", "relaxation of the likeliest forms by B3LYP-D4 in C-PCM water, in PySCF, 3 runs (3 to 13 atoms): 17 to 305 s each on 4 vCPUs (AMD EPYC, Intel Xeon).", "a search by a learned potential (OrbMol-v2, with a cheap continuum), with single points and forces by B3LYP-D4 in C-PCM water in PySCF, 2 runs (13 to 14 atoms): 83 to 300 s each on 8 vCPUs (AMD EPYC).", "vibrations by B3LYP-D4 in C-PCM water, in PySCF, 7 runs (3 to 13 atoms): 5 to 342 s each on 4 vCPUs (AMD EPYC, Intel Xeon).", "def2-TZVPD single points in PySCF, in four functionals in SMD water, and in ωB97M-V also in C-PCM and a vacuum, 9 runs (3 to 13 atoms): 11 to 311 s each on 4 vCPUs (AMD EPYC, Intel Xeon).", "a search of outer waters by a learned potential (OrbMol-v2, with a cheap continuum), 9 runs (40 to 49 atoms): 610 to 898 s each on 32 vCPUs (AMD EPYC).", "relaxation with outer waters by B3LYP-D4 in C-PCM water, in PySCF, 9 runs (40 to 49 atoms): 387 to 1,320 s each on 16 vCPUs (AMD EPYC, Intel Xeon).", "def2-TZVPD single points in PySCF, in three functionals in SMD water, 6 runs (44 to 49 atoms): 637 to 1,025 s each on 16 vCPUs (AMD EPYC).", "vibrations with outer waters by B3LYP-D4 in C-PCM water, in PySCF, 9 runs (40 to 49 atoms): 899 to 2,080 s each on 32 vCPUs (AMD EPYC, Intel Xeon).", "def2-TZVPD single points in PySCF, in three functionals in SMD water, 3 runs (40 atoms): 715 to 918 s each on 8 vCPUs (AMD EPYC, Intel Xeon).", "relaxation of the likeliest forms by B3LYP-D4 in C-PCM water, in PySCF (14 atoms): 437 s on 8 vCPUs (Intel Xeon).", "a search for forms with more bound waters by a learned potential (OrbMol-v2, with a cheap continuum), with single points by B3LYP-D4 in C-PCM water in PySCF (14 atoms): 43 s on 8 vCPUs (AMD EPYC)."]}